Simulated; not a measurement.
{"formula": "GdRh2", "space_group": "Fd-3m", "property": "relaxed structure and ground state", "method": {"name": "BLYP", "program": "dft", "in_general": "The crystal is relaxed with density functional theory in a plane-wave PAW code, using BLYP, a GGA functional, with spin. DFT starts from a learned potential's guess (PET-MAD or PET-OMat) where that lies near the starting structure, and from the starting structure too where the guess goes far. A few collinear magnetic orders are tried wherever a moment survives, and the relaxation keeps the starting symmetry unless such an order lowers it. All this is at 0 K, for perfectly ordered crystals, without zero-point energy, spin–orbit coupling, a Hubbard U or long-range dispersion forces."}, "caution": "Some of these results are doubtful; see the notes after them.", "structure": {"origin_choice": 2, "cell": {"a": 7.699}, "sites": [["Gd", "8a", 0.125, 0.125, 0.125], ["Rh", "16d", 0.5, 0.5, 0.5]], "relaxed_in": "BLYP", "starting_structure": "a calculated one from the Materials Project", "before_relaxation": {"space_group": "Fd-3m", "origin_choice": 2, "cell": {"a": 7.531}, "sites": [["Gd", "8a", 0.125, 0.125, 0.125], ["Rh", "16d", 0.5, 0.5, 0.5]]}}, "values": {"volume_Å3_per_atom": 19.01, "density_g_per_cm3": 10.57, "formation_energy_eV_per_atom": -0.783, "band_gap_eV": 0.0, "magnetic_order": "ferromagnetic", "net_spin_moment_μB_per_formula_unit": 7.0, "largest_atomic_spin_moment_μB": 6.96}, "notes_on_the_results": {"notes": ["Relaxed GdRh₂: space group Fd-3m, 6 atoms in the primitive cell, 19.01 Å³ per atom, 10.57 g/cm³", "Neighbours: Gd has 12 Rh at 3.19 Å and 4 Gd at 3.33 Å. Rh has 6 Rh at 2.72 Å and 6 Gd at 3.19 Å [icosahedron].", "Formation energy: −0.783 eV per atom, from hcp Gd (space group P6_3/mmc, antiferromagnetic in BLYP, unlike the real metal) and fcc Rh (space group Fm-3m).", "Magnetism: undecided, since the lowest states are too close to rank with confidence. One has opposed spins and no net moment, and the results here are for another, which is ferromagnetic, with a net moment of 7.00 μB per formula unit (μ₀M = 1.431 T). The moments within atomic spheres, whose radii are about 0.4 of each atom's shortest bond and so grow with it, are Gd 6.96, Rh −0.03 μB.", "This is the lowest state found from five collinear starts. On the structure relaxed from parallel spins, rougher runs with fewer k-points give the states these energies in meV per Gd, by the share of Gd–Gd pairs that are opposed: parallel, 0; 3/4 at 3.33 Å, +2.5; half at 3.33 Å, +3.6; 1/4 at 3.33 Å, +4.0; all at 3.33 Å, +4.9. With the full k-points, and relaxed only where that promised a gain, the best other state lies 2.7 meV per Gd higher.", "Band gap (BLYP): none, so it is a metal. The density of states at the Fermi level, averaged over about 0.1 eV, is 0.57 per eV per atom. Its spin polarisation is 2%, in favour of the minority spin."]}, "run_times": {"this_calculation": ["BLYP single point, 10 runs (spin-polarised): from 5 s (6 atoms, 8×8×8 k-mesh, light settings) to 56 s (12 atoms, 216 k-points, light settings) on 4 vCPUs, summing to 2.8 min.", "BLYP single point (12 atoms, 512 k-points, spin-polarised): 16 s on 16 vCPUs (Intel Xeon).", "BLYP relaxation (6 atoms, 7×7×7 k-mesh, spin-polarised, 5 steps): 11 s on 4 vCPUs (Intel Xeon).", "BLYP single point with band energies (6 atoms, 1,024 k-points, bands at 72 k-points, spin-polarised): 19 s on 4 vCPUs (Intel Xeon).", "Together these used 17 vCPU-minutes."]}}